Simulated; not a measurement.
{"material": "amorphous Ta₉₃Ti₇ oxide", "nominal_atomic_percent": {"O": 71.14, "Ta": 26.84, "Ti": 2.02}, "how_its_cells_were_made": "The learned potential PET-MAD-S 1.6 cooled 6 melts of about 97 atoms (starting temperature 4000 to 4500 K) at 89 to 99 K/ps, with its pressure corrected to DFT's, to 45% of their starting temperature, and then to 300 K in a few ps. VASP, in r²SCAN+rVV10 without spin, then relaxed each glass's atoms and volume at 0 K. Springs kept the hot anions from pairing. So fast a quench leaves more disorder than a real glass has, and the composition may really crystallise or unmix.", "cell": "Number 2 of 6. One cell's values scatter about the glass's.", "atoms_in_the_cell": {"O": 69, "Ta": 26, "Ti": 2}, "structure": {"method": "A learned potential's quench, last relaxed in r²SCAN+rVV10 by our DFT code.", "cubic_cell_side_angstrom": 10.897, "positions_angstrom": {"O": [[3.32, 6.0, 9.06], [3.31, 9.98, 8.3], [1.07, 7.18, 2.62], [6.03, 7.03, 8.34], [8.33, 8.5, 7.29], [2.99, 9.27, 2.66], [4.32, 6.29, 3.58], [2.88, 7.35, 0.41], [4.41, 8.97, 4.69], [10.8, 5.52, 4.15], [6.72, 0.09, 10.7], [1.95, 3.67, 10.4], [7.46, 7.04, 3.39], [5.17, 4.37, 8.45], [0.82, 0.34, 9.16], [6.65, 10.83, 2.44], [5.03, 8.7, 10.41], [10.26, 1.76, 0.36], [9.95, 8.41, 4.55], [6.56, 8.13, 5.65], [8.2, 10.45, 4.86], [8.72, 5.89, 8.28], [0.76, 8.87, 8.21], [0.7, 9.47, 0.48], [8.53, 2.08, 9.58], [9.07, 10.26, 9.45], [2.05, 9.08, 5.88], [2.87, 4.89, 6.64], [10.38, 4.04, 6.35], [4.33, 10.62, 1.08], [6.93, 3.45, 10.83], [2.58, 5.08, 1.84], [4.38, 4.61, 0.19], [0.66, 5.85, 0.27], [0.64, 5.58, 8.38], [7.06, 2.1, 4.67], [8.35, 5.95, 5.55], [4.62, 2.59, 6.13], [9.54, 6.53, 2.24], [5.52, 8.44, 2.37], [3.98, 7.62, 7.16], [8.81, 3.97, 4.04], [6.2, 9.83, 8.17], [3.56, 3.79, 3.86], [1.88, 1.38, 0.75], [5.9, 5.66, 6.09], [1.49, 2.93, 5.54], [6.11, 5.74, 1.54], [4.76, 2.79, 1.94], [7.87, 0.64, 7.18], [6.04, 1.83, 8.56], [5.71, 0.11, 5.87], [9.93, 1.58, 4.48], [1.27, 2.66, 8.24], [4.15, 1.92, 10.46], [7.23, 3.43, 6.74], [2.7, 0.57, 5.93], [8.17, 2.26, 1.9], [1.06, 10.32, 3.75], [8.54, 5.44, 0.05], [10.89, 10.76, 6.29], [7.52, 8.31, 0.69], [10.03, 4.14, 1.57], [3.38, 1.01, 3.51], [6.03, 4.37, 3.64], [10.04, 7.66, 9.97], [10.28, 3.81, 9.87], [9.43, 10.77, 2.77], [0.92, 3.52, 3.12]], "Ta": [[10.7, 9.42, 9.71], [4.37, 5.79, 7.38], [1.87, 8.38, 1.53], [8.88, 3.22, 0.36], [7.63, 0.61, 9.12], [1.61, 10.33, 7.26], [4.56, 4.69, 2.34], [6.02, 9.63, 0.93], [2.61, 5.42, 10.69], [3.64, 1.38, 1.34], [5.54, 7.59, 3.99], [5.38, 3.24, 9.9], [7.52, 6.85, 7.16], [7.74, 6.62, 1.41], [7.22, 4.23, 5.03], [7.93, 0.99, 3.24], [10.26, 10.34, 4.47], [0.53, 5.25, 2.26], [10.08, 5.77, 9.63], [3.22, 2.38, 4.94], [1.15, 4.15, 7.21], [7.13, 9.89, 6.28], [4.73, 8.77, 8.57], [2.89, 10.06, 4.46], [0.82, 2.08, 10.16], [10.56, 3.34, 4.54]], "Ti": [[9.35, 6.78, 4.11], [6.29, 1.85, 6.59]]}}, "density": {"method": "The volume that VASP's r²SCAN+rVV10 gave after the learned potential's quench.", "known_error": "It was 4% from the measured density (root mean square) in 45 oxide glasses and dense films.", "g_per_cm3": 7.58}, "thermal_conductivity": {"method": "Calculated by the harmonic theory of Allen and Feldman, in r²SCAN+rVV10 without spin, by our plane-wave PAW DFT code. That relaxed the cell's atoms again at its volume, to 0.003 eV/Å, and found its force constants by perturbation theory, at 500 eV and Γ. They were interpolated to 4×4×4 wavevectors, with the long-ranged forces of the Born charges. A mode's diffusivity sums its couplings to the others by the heat flux, and we gave that sum's delta function a Gaussian's standard deviation of 1.2 meV, which is four spacings of the lower half of the modes. The modes have Bose–Einstein statistics, and the structure is frozen at every temperature. Anharmonicity, the long free paths of sound waves, any electrons' heat and a film's interfaces are left out.", "known_error": "It usually reads low, and it failed its check on films. For about 55 bulk oxide glasses at room temperature, it gave a median 0.8 of the measured value, and 0.65 to 1.1 for eight in ten. About a quarter of those were measured as diffusivities, which we multiplied by our own heat capacities. For 19 oxide and nitride films the median was 0.8 too, but that range was 0.5 to 1.6, and it predicted the changes between one laboratory's films no better than assuming none. In–Zn and In–Ga–Zn oxides read 0.45 to 0.75, and no oxide of Hf or Zr could be checked. Other temperatures are nearly unchecked, and the cold values can be much lower still, as Si₃N₄'s was at 100 K.", "at_300_k_w_per_m_k": 0.738, "along_x_y_and_z_at_300_k_w_per_m_k": [0.752, 0.744, 0.72], "by_temperature_w_per_m_k": {"100 K": 0.382, "150 K": 0.516, "200 K": 0.613, "250 K": 0.685, "300 K": 0.738, "400 K": 0.808, "500 K": 0.85, "600 K": 0.875}}, "dielectric_response": {"method": "Perturbation theory in r²SCAN+rVV10 by our DFT code, on a shifted 2×2×2 mesh, with the ions' part from the harmonic modes at Γ. One soft mode can dominate that part in a cell.", "known_error": "These weren't themselves checked against measurements. In 356 oxide cells both constants were a median 2% above those of a method in VASP, whose static constant erred by about 25% against measured oxides. That one was 1.6 to 1.8 times too high for five of nine films with much La or Zr, and only 0.4 to 0.6 of the four highest measured constants, those of Nb₂O₅, SrTa₂O₆, LaLuO₃ and a bismuth borate.", "electronic_dielectric_constant": 4.54, "static_dielectric_constant": 23.2, "mean_born_charges_e": {"O": -2.55, "Ta": 6.37, "Ti": 5.04}}, "run_times": ["r²SCAN+rVV10 relaxation, perturbation theory with a field and Allen–Feldman sums in our DFT code (97 atoms): 534 s on 16 vCPUs (AMD EPYC)."]}